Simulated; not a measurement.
{"formula": "Cs2Ag2MnCl6", "space_group": "C2/m", "property": "effective masses", "method": {"name": "r²SCAN+U+rVV10 without spin–orbit coupling or phonons, as the bare bands' conductivity masses, averaged over each edge's carriers at 300 K", "program": "The DFT code and BoltzTraP2 26.3.1"}, "notes": ["A carrier's mass is the harmonic mean over directions.", "The distance to the next band is the least at one k-point, among the states within 0.1 eV of the edge.", "The masses are averaged over magnetic domains.", "The moments are held in their order, which a real crystal may have lost at 300 K. Another order, even of nearly the same energy, can halve or double a heavy mass.", "These masses can depend strongly on the U, and with the same U two codes differed by a quarter in one of our tests. Real carriers in such a crystal may hop as small polarons, which are left out.", "The remaining notes are on the crystal's structure and ground state.", "In our tests on five chlorides and bromides, the gap in r²SCAN with a U was up to 1.5 eV too narrow.", "r²SCAN+U+rVV10 can choose the wrong magnetic order, or give one to a crystal that really has none."], "caution": "Some of these results are doubtful; see the notes after them.", "values": {"electron_mass_mₑ": 0.43, "electron_masses_by_direction_mₑ": {"along b": 0.37, "along a": 0.43, "normal to the ab plane": 0.51}, "electron_density_of_states_mass_mₑ": 0.43, "effective_density_of_conduction_states_at_300_K_per_cm3": 7e+18, "distance_to_the_next_conduction_band_of_its_spin_eV": 0.92, "hole_mass_mₑ": 3.9, "hole_masses_by_direction_mₑ": {"along b": 2.1, "at 8° from a": 3.8, "at 8° from the normal to the ab plane": 41}, "hole_density_of_states_mass_mₑ": 5.2, "effective_density_of_valence_states_at_300_K_per_cm3": 3e+20, "distance_to_the_next_valence_band_of_its_spin_eV": 0.19}, "structure": {"cell": {"a": 13.824, "b": 7.253, "c": 7.233, "beta": 120.36}, "sites": [["Cs", "4i", 0.2415, 0, 0.7042], ["Ag", "4i", 0.4141, 0, 0.2847], ["Mn", "2a", 0, 0, 0], ["Cl", "4i", 0.2146, 0, 0.167], ["Cl", "8j", 0.0318, 0.2404, 0.2762]], "relaxed_in": "r²SCAN+U+rVV10 (U = 1.7 eV on Mn)", "starting_structure": "a calculated one from the Alexandria database"}, "ground_state": {"method": "r²SCAN+U+rVV10", "program": "dft", "energy_above_hull_meV_per_atom": 57, "magnetic_order": "antiferromagnetic"}, "notes_on_the_results": {"notes": ["The magnetic cell is twice as large as the crystal's primitive cell. That folds the bands, so the next band can be the same one, brought from another wavevector."], "on_the_method": {"known_error": "We have no test on magnets or on bands as narrow as its holes', whose masses depend strongly on the functional and the U, and whose real carriers often hop as small polarons."}}, "run_times": {"this_property": ["r²SCAN+U+rVV10 single point with band energies, 5 runs (22 atoms, 64 k-points, spin-polarised): from 49 s (bands at 202 k-points) to 3.8 min (bands at 320 k-points) on 16 vCPUs, summing to 9.6 min.", "BoltzTraP2, band interpolation and Boltzmann transport (22 atoms, 8 bands, 512 irreducible k-points): 7 s on 4 vCPUs (AMD EPYC).", "Together these used 2.6 vCPU-hours."]}}